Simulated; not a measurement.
{"formula": "InBr", "space_group": "Cmcm", "property": "band gap", "method": {"name": "HSE06, without phonons or spin–orbit coupling, but for the values that name the coupling", "program": "our DFT code", "known_error": "In our tests on 31 oxides and halides of Zn, Cd, Ga, In, Ge, Sn or Sb, HSE06's gap was nearly always narrower than the measured one, by 0.55 eV on average."}, "notes": ["HSE06's band edges were sought on its k-mesh, at points where the ground state's bands lie at or near their edges, and where its own levels pointed to a narrower gap. So a place that symmetry doesn't fix is usually taken from those bands, and is only rough.", "Coordinates of k are in the reciprocal axes of the conventional cell."], "caution": "The crystal's structure or ground state is in some doubt; see the notes after the results.", "values": {"band_gap_eV": 1.21, "gap_type": "indirect", "valence_top_at": "near k = (0.54, 0, 0)", "conduction_bottom_at": "near k = (0, 1, 0.33)", "least_direct_gap_eV": 1.68, "least_direct_gap_at": "near k = (0, 0.99, 0.32)", "band_gap_with_spin_orbit_eV": 1.18}, "measured": ["The measured band gap is 2.13 eV, an indirect exciton gap, at 2 K, by wavelength-modulated absorption, on a single crystal, taken here to be of the form with space group Cmcm (Yoshida et al., Physica Status Solidi (b), 1982).", "The measured least direct gap is 2.33 eV, as the lowest direct exciton's peak, at 2 K, by polarised optical spectroscopy, on a single crystal (Yoshida et al., Journal of the Physical Society of Japan, 1984).", "A measured gap includes the effects of vibrations and of spin–orbit coupling, which usually narrow it, and an optical one is lower again by the exciton's binding. Where the gap is indirect, a value that isn't said to be direct or indirect may be the lowest direct gap.", "Measured: band gap 2.13 eV (single crystal, 2 K, wavelength-modulated absorption)."], "structure": {"cell": {"a": 4.514, "b": 12.203, "c": 4.518}, "sites": [["In", "4c", 0, 0.1041, 0.25], ["Br", "4c", 0, 0.3482, 0.25]], "relaxed_in": "r²SCAN+rVV10", "starting_structure": "a measured one from the Crystallography Open Database"}, "ground_state": {"method": "r²SCAN+rVV10", "program": "our DFT code", "energy_above_hull_meV_per_atom": 0, "band_gap_eV": 0.99, "magnetic_order": "none"}, "notes_on_the_results": {"notes": ["The gap with spin–orbit coupling is HSE06's, less the 0.03 eV that the coupling takes from the gap in r²SCAN on this structure.", "The remaining notes are on the crystal's structure and ground state.", "The crystal's strongest bonds, judged by their lengths, formed separate groups or atoms before its relaxation, and now form a three-dimensional network.", "Only estimates put some other structures of this formula higher, so one may still be lower. They rest partly on a stored DFT result in VASP's r²SCAN, shifted by a fit to the scale of our DFT code's r²SCAN+rVV10, and partly on a structure that a learned potential relaxed, and DFT didn't."]}, "run_times": {"this_property": ["Our DFT code, HSE06 single point with band energies (4 atoms, 144 k-points, bands at 6 k-points): 9 s on 16 vCPUs (AMD EPYC).", "Our DFT code, r²SCAN single point, 2 runs (4 atoms): 6 s (72 k-points) and 8 s (288 k-points) on 4 vCPUs (AMD EPYC).", "Our DFT code, r²SCAN single point with band energies, 3 runs (4 atoms, 72 k-points): from 6 s (bands at 42 k-points) to 10 s (bands at 100 k-points) on 4 vCPUs (AMD EPYC), summing to 23 s.", "Our DFT code, r²SCAN+SOC single point with band energies (4 atoms, 72 k-points, with a search for the band edges over many further k-points): 5 s on 16 vCPUs (AMD EPYC).", "Together these used 6.2 vCPU-minutes.", "Of these, the runs added for a study of the band edges with spin–orbit coupling (methods run: r²SCAN, r²SCAN+SOC) used 3.8 vCPU-minutes.", "A calculation may also rest on runs that weren't added for it."]}}